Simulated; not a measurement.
{"formula": "SrAgAlSn2", "space_group": "I-4m2", "property": "plasma frequency and Fermi velocity", "method": {"name": "r²SCAN", "program": "The DFT code and BoltzTraP2 26.3.1", "known_error": "In our tests on 28 metals, its plasma frequencies missed the measured ones by 13% in the median and were mostly too high, most of all in the magnets Fe and FeSn, at 1.7 and 2.6 times the measured."}, "notes": ["BoltzTraP2 interpolated the bands from 6902 irreducible k-points. The sums over the Fermi surface are at 300 K, without spin–orbit coupling. The plasma frequency is Drude's, unscreened. All electrons are taken to have one mean free path λ, which isn't calculated. Correlations that make electrons heavier are left out."], "structure": {"cell": {"a": 4.712, "c": 11.679}, "sites": [["Sr", "2a", 0, 0, 0], ["Ag", "2c", 0, 0.5, 0.25], ["Al", "2d", 0, 0.5, 0.75], ["Sn", "4e", 0, 0, 0.3785]], "relaxed_in": "r²SCAN", "starting_structure": "a calculated one from the Alexandria database"}, "values": {"plasma_frequency_eV": 3.36, "rms_fermi_velocity_1e5_m_per_s": 6.13, "resistivity_times_mean_free_path_1e-16_ohm_m2": 28.5, "lowest_plasma_frequency_eV": 2.75, "highest_plasma_frequency_eV": 3.63, "resistivity_times_mean_free_path_along_best_axis_1e-16_ohm_m2": 25.1, "resistivity_times_mean_free_path_along_worst_axis_1e-16_ohm_m2": 39.3}, "ground_state": {"method": "r²SCAN", "program": "dft", "energy_above_hull_meV_per_atom": 68, "magnetic_order": "none"}, "notes_on_the_results": {"notes": ["The plasma frequency is 3.63 eV in the ab plane and 2.75 along c, with a root mean square of 3.36. On their own k-mesh, these sums have 0.30 states per eV and atom at the Fermi level.", "The resistivity times λ is 25.1 × 10⁻¹⁶ Ω m² in the ab plane and 39.3 along c, with a harmonic mean of 28.5."]}, "run_times": {"this_property": ["r²SCAN single point with band energies, 7 runs (5 atoms, 400 k-points): from 16 s (bands at 65 k-points) to 46 s (bands at 320 k-points) on 4 vCPUs, summing to 3.8 min.", "r²SCAN single point with band energies, 6 runs (5 atoms, 400 k-points): from 11 s (bands at 387 k-points) to 44 s (bands at 2,616 k-points) on 16 vCPUs (AMD EPYC), summing to 2.4 min.", "BoltzTraP2, band interpolation and Boltzmann transport, 5 runs (5 atoms, 4 bands): from 6 s (65 irreducible k-points) to 54 s (2,616 irreducible k-points) on 4 vCPUs, summing to 86 s.", "BoltzTraP2, band interpolation and Boltzmann transport (5 atoms, 4 bands, 6,902 irreducible k-points): 4.9 min on 32 vCPUs (AMD EPYC).", "Together these used 3.6 vCPU-hours."]}}